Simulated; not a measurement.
{"formula": "Ag5HgSbO6", "space_group": "P-31c", "property": "electric field gradients and quadrupole couplings", "method": {"name": "r²SCAN", "program": "dft", "known_error": "These runs use's own PAW data, which differ from the ground state's."}, "notes": ["The gradients are for atoms at rest. Vzz is the tensor's principal value of largest size. A coupling is the size of eQVzz/h, for the isotope's tabulated quadrupole moment Q (Stone, IAEA, INDC(NDS)-0833, 2021). A site's number counts its element's sites in the structure's order.", "Spin–orbit coupling is left out, which can move the gradients at and beside Hg and Sb. In our tests it moved some heavy elements' by next to nothing, and Bi's in Bi₂Se₃ by over half.", "We haven't compared a gradient at Hg with measurement, so the known error doesn't cover it.", "The remaining notes are on the crystal's structure and ground state.", "r²SCAN puts Cu's and Ag's filled d levels too high, so such a compound's gap is typically 0.8 to 1.5 eV too narrow, and can close."], "caution": "Some of these results are doubtful; see the notes after them.", "values": {"sites": {"Ag1": {"Vzz_1e21_V_per_m2": 15.3, "asymmetry": 0.0}, "Ag2": {"Vzz_1e21_V_per_m2": -17.9, "asymmetry": 0.06}, "Hg": {"Vzz_1e21_V_per_m2": 15.9, "asymmetry": 0.0, "Vzz_axis": "along c", "isotope": "201Hg", "quadrupole_coupling_size_MHz": 149, "highest_NQR_line_MHz": 74.3}, "Sb": {"Vzz_1e21_V_per_m2": -0.66, "asymmetry": 0.0, "isotope": "121Sb", "quadrupole_coupling_size_MHz": 8.66, "highest_NQR_line_MHz": 2.6}, "O": {"Vzz_1e21_V_per_m2": 6.92, "asymmetry": 0.2, "isotope": "17O", "quadrupole_coupling_size_MHz": 4.29, "highest_NQR_line_MHz": 1.28}}}, "structure": {"cell": {"a": 5.935, "c": 12.35}, "sites": [["Ag", "4e", 0, 0, 0.1185], ["Ag", "6g", 0.5, 0, 0], ["Hg", "2c", "1/3", "2/3", 0.25], ["Sb", "2d", "2/3", "1/3", 0.25], ["O", "12i", 0.0471, 0.3958, 0.658]], "relaxed_in": "r²SCAN", "starting_structure": "a calculated one from the Materials Project"}, "ground_state": {"method": "r²SCAN", "program": "dft", "energy_above_hull_meV_per_atom": 0, "magnetic_order": "none"}, "notes_on_the_results": {"notes": ["At Ag1, Ag2, Sb and O, a coarser mesh of k-points may change the gradient by up to a quarter, or by 0.04 × 10²¹ V/m² where it is small."]}, "run_times": {"this_property": ["r²SCAN single point with electric field gradients (26 atoms, 324 k-points): 2.4 min on 4 vCPUs (Intel Xeon).", "r²SCAN single point with electric field gradients on a coarser k-mesh as a check (26 atoms, 196 k-points): 80 s on 4 vCPUs (Intel Xeon).", "Together these used 15 vCPU-minutes."]}}